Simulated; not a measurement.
{"formula": "BaZn2Ti2O7", "space_group": "Imm2", "property": "lattice thermal conductivity", "of": {"temperature_K": 600}, "method": {"name": "the phonons' Boltzmann equation by relaxation times, with three-phonon and isotope scattering, and wave-like tunnelling between branches, on forces from r²SCAN", "program": "The DFT code and phono3py 4.13, with our own scripts for the force constants", "known_error": "In our tests near 300 K, some in PBEsol, crystals that were too anharmonic for this method or had imaginary modes came out at 0.3 to 4 times the measured value."}, "notes": ["The crystal is taken as perfectly ordered, and any mixing of its elements on one kind of site, as in a solid solution, would usually lower the conductivity, and greatly if their masses differ widely.", "An element's sites are numbered in the order in which the structure lists them.", "Wavevectors q are in the reciprocal axes of the conventional cell.", "The remaining notes are on the crystal's structure and ground state.", "The gap in r²SCAN is typically 20 to 30% too narrow, by our tests."], "caution": "Some of these results are doubtful; see the notes after them.", "structure": {"cell": {"a": 3.765, "b": 16.279, "c": 4.946}, "sites": [["Ba", "2a", 0, 0, 0], ["Zn", "4d", 0, 0.2658, 0.4761], ["Ti", "4d", 0, 0.3856, 0.9916], ["O", "2b", 0, 0.5, 0.8976], ["O", "4d", 0, 0.1189, 0.4083], ["O", "4d", 0, 0.2683, 0.8793], ["O", "4d", 0, 0.3842, 0.352]], "relaxed_in": "r²SCAN", "starting_structure": "a calculated one from the Alexandria database"}, "values": {"conductivity_W_per_m_K": null}, "ground_state": {"method": "r²SCAN", "program": "dft", "energy_above_hull_meV_per_atom": 59, "magnetic_order": "none"}, "notes_on_the_results": {"notes": ["The conductivity isn't settled, since the fitted force constants give imaginary phonons, among them one of 23i cm⁻¹ at q = (1/2, 0, 1/2) (in the Brillouin zone of Imm2), with 53% of its kinetic energy on O (28% on O2 and 12% on O1) and 37% on Zn, so the crystal may be unstable at 0 K in this method, though the error from the fit or the k-points can be as large in a soft mode.", "With the imaginary modes simply left out, phono3py gives 2.6 W/(m K) at 600 K, as a mean over directions, with principal values from 1.9 to 3.5. That is by relaxation times and tunnelling, and without four-phonon scattering. It may be far off, and counts as no value. In our test in DFT, five real crystals with modes of up to 110i cm⁻¹ came out at 0.3 to 1.9 times their measured conductivities.", "Its harmonic spectrum, by frozen waves, leaves it unsettled whether any mode is imaginary."]}, "run_times": {"this_property": ["Drawing of randomly displaced supercells: 3 s on 4 vCPUs (AMD EPYC).", "r²SCAN single point, 72 runs: from 12 s (48 atoms, 4 k-points) to 36 s (48 atoms, 2×2×2 k-mesh) on 4 vCPUs (Intel Xeon), summing to 25 min.", "r²SCAN single point, 50 runs (60 atoms): from 4 s (2×2×2 k-mesh) to 33 s (10 k-points) on 16 vCPUs, summing to 8.2 min.", "r²SCAN DFPT permittivity and Born charges with their ground state (12 atoms, 64 k-points, further k-points of its own for the field's response): 12 s on 16 vCPUs (Intel Xeon).", "phono3py, harmonic phonons, after a fit of force constants to given forces (12 atoms, 702 q-points): 58 s on 16 vCPUs (Intel Xeon).", "phono3py, phonon Boltzmann transport by relaxation times with three-phonon scattering, after a fit of force constants to given forces (12 atoms, 702 q-points): 2.6 min on 16 vCPUs (Intel Xeon).", "Together these used 4.9 vCPU-hours."]}}